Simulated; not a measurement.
{"material": "amorphous Hf₅₅Zr₂₉Si₁₆ oxide", "nominal_atomic_percent": {"Hf": 18.33, "O": 66.67, "Si": 5.33, "Zr": 9.67}, "how_its_cells_were_made": "The learned potential PET-MAD-S 1.6 cooled 6 melts of about 100 atoms (starting temperature 4200 to 4500 K) at 93 to 99 K/ps, with its pressure corrected to DFT's, to 45% of their starting temperature, and then to 300 K in a few ps. VASP, in r²SCAN+rVV10 without spin, then relaxed each glass's atoms and volume at 0 K. Springs kept the hot anions from pairing. So fast a quench leaves more disorder than a real glass has, and the composition may really crystallise or unmix.", "cell": "Number 3 of 6. One cell's values scatter about the glass's.", "atoms_in_the_cell": {"Hf": 19, "O": 68, "Si": 5, "Zr": 10}, "structure": {"method": "A learned potential's quench, last relaxed in r²SCAN+rVV10 by our DFT code.", "cubic_cell_side_angstrom": 10.87, "positions_angstrom": {"Hf": [[0.06, 5.29, 1.57], [4.87, 7.5, 4.33], [9.0, 2.23, 7.41], [1.28, 2.45, 2.74], [10.4, 9.61, 1.65], [8.26, 7.45, 3.61], [4.5, 2.59, 5.43], [8.82, 1.79, 2.71], [9.57, 4.45, 4.51], [6.13, 7.99, 7.73], [7.02, 5.35, 6.25], [3.46, 9.48, 1.27], [9.53, 7.94, 6.69], [8.88, 7.86, 10.0], [2.97, 9.18, 7.24], [3.43, 10.66, 4.53], [5.93, 0.36, 7.73], [1.4, 8.04, 4.31], [10.16, 2.31, 10.62]], "O": [[7.82, 9.42, 0.01], [6.94, 0.76, 2.95], [9.02, 0.28, 4.13], [4.39, 5.75, 3.09], [1.15, 6.6, 2.88], [8.85, 6.19, 5.33], [7.98, 3.48, 3.48], [0.31, 4.12, 10.63], [8.56, 3.83, 6.23], [5.78, 9.6, 9.12], [5.11, 2.64, 3.11], [3.31, 3.85, 6.84], [6.6, 7.45, 9.89], [6.42, 8.78, 3.77], [6.03, 3.35, 10.07], [5.64, 1.37, 0.79], [10.72, 6.73, 0.19], [7.66, 0.99, 6.57], [6.61, 5.12, 1.21], [3.25, 8.82, 3.26], [1.77, 4.34, 2.05], [2.92, 6.8, 4.98], [6.24, 4.86, 8.02], [0.54, 4.19, 7.55], [0.33, 7.42, 5.79], [4.03, 7.6, 8.21], [1.46, 9.29, 8.6], [3.13, 10.81, 10.72], [2.78, 1.4, 5.8], [8.82, 9.1, 8.38], [8.12, 2.24, 0.58], [9.45, 5.7, 2.9], [1.41, 9.02, 1.16], [5.34, 9.0, 0.9], [4.23, 9.04, 5.6], [3.23, 2.4, 9.56], [0.87, 1.12, 9.69], [2.74, 3.26, 4.22], [7.8, 6.94, 7.49], [5.26, 0.67, 5.11], [9.03, 8.22, 1.94], [1.82, 9.76, 5.57], [10.79, 1.65, 6.65], [9.36, 1.03, 9.09], [1.68, 0.62, 3.58], [6.72, 6.21, 3.93], [4.24, 0.19, 2.59], [9.28, 3.46, 9.06], [10.4, 7.19, 8.57], [3.23, 7.78, 10.72], [0.06, 9.41, 3.59], [1.95, 6.26, 9.23], [3.95, 10.69, 7.7], [6.84, 1.1, 9.31], [5.29, 2.28, 7.32], [1.86, 1.89, 0.97], [8.63, 5.79, 9.98], [6.56, 9.58, 6.66], [10.34, 9.94, 6.61], [4.45, 5.46, 9.78], [0.67, 4.52, 4.83], [10.27, 3.22, 1.84], [5.59, 6.87, 6.11], [10.52, 2.23, 4.09], [8.57, 8.76, 5.07], [10.07, 0.7, 1.43], [5.74, 4.16, 5.19], [10.38, 9.29, 10.41]], "Si": [[2.35, 1.32, 10.41], [6.33, 9.02, 10.54], [5.48, 1.22, 2.38], [3.49, 6.7, 9.49], [6.72, 1.98, 10.63]], "Zr": [[1.49, 3.14, 6.18], [6.12, 4.5, 3.0], [4.42, 3.62, 8.56], [7.22, 10.42, 4.83], [10.59, 5.17, 9.05], [0.07, 0.2, 4.95], [2.54, 5.25, 3.71], [10.49, 10.4, 8.57], [1.18, 8.0, 10.18], [6.72, 5.3, 10.12]]}}, "density": {"method": "The volume that VASP's r²SCAN+rVV10 gave after the learned potential's quench.", "known_error": "It was 4% from the measured density (root mean square) in 45 oxide glasses and dense films.", "g_per_cm3": 7.15}, "thermal_conductivity": {"method": "Calculated by the harmonic theory of Allen and Feldman, in r²SCAN+rVV10 without spin, by our plane-wave PAW DFT code. That relaxed the cell's atoms again at its volume, to 0.003 eV/Å, and found its force constants by perturbation theory, at 500 eV and Γ. They were interpolated to 4×4×4 wavevectors, with the long-ranged forces of the Born charges. A mode's diffusivity sums its couplings to the others by the heat flux, and we gave that sum's delta function a Gaussian's standard deviation of 1.2 meV, which is four spacings of the lower half of the modes. The modes have Bose–Einstein statistics, and the structure is frozen at every temperature. Anharmonicity, the long free paths of sound waves, any electrons' heat and a film's interfaces are left out.", "known_error": "It usually reads low, and it failed its check on films. For about 55 bulk oxide glasses at room temperature, it gave a median 0.8 of the measured value, and 0.65 to 1.1 for eight in ten. About a quarter of those were measured as diffusivities, which we multiplied by our own heat capacities. For 19 oxide and nitride films the median was 0.8 too, but that range was 0.5 to 1.6, and it predicted the changes between one laboratory's films no better than assuming none. In–Zn and In–Ga–Zn oxides read 0.45 to 0.75, and no oxide of Hf or Zr could be checked. Other temperatures are nearly unchecked, and the cold values can be much lower still, as Si₃N₄'s was at 100 K.", "at_300_k_w_per_m_k": 0.819, "along_x_y_and_z_at_300_k_w_per_m_k": [0.791, 0.865, 0.8], "by_temperature_w_per_m_k": {"100 K": 0.398, "150 K": 0.555, "200 K": 0.673, "250 K": 0.758, "300 K": 0.819, "400 K": 0.895, "500 K": 0.938, "600 K": 0.964}}, "dielectric_response": {"method": "Perturbation theory in r²SCAN+rVV10 by our DFT code, on a shifted 2×2×2 mesh, with the ions' part from the harmonic modes at Γ. One soft mode can dominate that part in a cell.", "known_error": "These weren't themselves checked against measurements. In 356 oxide cells both constants were a median 2% above those of a method in VASP, whose static constant erred by about 25% against measured oxides. That one was 1.6 to 1.8 times too high for five of nine films with much La or Zr, and only 0.4 to 0.6 of the four highest measured constants, those of Nb₂O₅, SrTa₂O₆, LaLuO₃ and a bismuth borate.", "electronic_dielectric_constant": 4.1, "static_dielectric_constant": 17.3, "mean_born_charges_e": {"Hf": 4.89, "O": -2.39, "Si": 3.7, "Zr": 5.14}}, "run_times": ["r²SCAN+rVV10 relaxation, perturbation theory with a field and Allen–Feldman sums in our DFT code (102 atoms): 733 s on 16 vCPUs (AMD EPYC)."]}